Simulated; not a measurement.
{"formula": "HfCoSi", "space_group": "Pnma", "property": "surface energy and work function", "of": {"face": "(1 0 0)", "terminations": ["2 Hf, with Co at 0.96 Å beneath it as cut", "Co, with Si at 0.42 Å beneath it as cut"]}, "method": {"name": "r²SCAN on a slab", "program": "dft", "known_error": "In our r²SCAN tests on four faces of Fe and Ni, work functions were 0.25 to 1.0 eV too low, and Fe's mean surface energy matched measurement; other magnets' are untested."}, "notes": ["The surface stress is rough: in our test on one face of a metal, it went from 0.8 to 1.9 N/m with the mesh and the thickness.", "The moments are sizes, for each element's outermost atoms, however deep those lie. Each is within a sphere whose radius is about 0.4 of its atom's shortest bond, so a change in that bond at the face changes the value by that alone.", "The cut breaks 22.2 Hf–Co (2.75 to 3.06 Å), 18.5 Hf–Si (2.73 to 2.76 Å), 7.4 Co–Si (2.35 Å) and 7.4 Hf–Hf (3.27 Å) bonds per nm², for the two new faces together.", "The slab's two sides differ, so its energy and stress are their means, and any pair of numbers is in the order of the terminations.", "The slab is bare and stoichiometric. A learned potential (PET-OMat) chose its cut and starting positions, from which r²SCAN relaxed it, with its middle held. A reconstruction may have been missed, and no other thickness was tried.", "The values leave out spin–orbit coupling.", "The remaining notes are on the crystal's structure and ground state.", "r²SCAN can give a metal moments that are too large, or that the real one lacks, and can choose the wrong order."], "caution": "Some of these results are doubtful; see the notes after them.", "values": {"mean_surface_energy_J_per_m2": 2.58, "work_function_eV": [3.61, 4.9], "mean_tensile_surface_stress_averaged_over_directions_N_per_m": 2.7, "outer_atoms_move_out_from_slab_middle_A": [{"Hf": -0.11}, {"Co": -0.38}], "moment_within_spheres_of_topmost_atoms_μB": [{"Co": 0.21}, {"Co": 1.37}], "their_moment_within_spheres_in_the_crystal_μB": [{"Co": 0.8}, {"Co": 0.8}]}, "structure": {"cell": {"a": 6.351, "b": 3.86, "c": 7.017}, "sites": [["Hf", "4c", 0.0041, 0.25, 0.1941], ["Co", "4c", 0.1508, 0.25, 0.5649], ["Si", "4c", 0.2834, 0.25, 0.8924]], "relaxed_in": "r²SCAN", "starting_structure": "a calculated one from the Materials Project", "slab": {"atoms": 24, "thickness_A": 12.7, "surface_cell": {"a": 3.86, "b": 7.02, "gamma": 90.0}}}, "ground_state": {"method": "r²SCAN", "program": "dft", "energy_above_hull_meV_per_atom": 0, "magnetic_order": "ferromagnetic"}, "notes_on_the_results": {"notes": ["Those differ slightly, which adds to the error of any difference between the runs, and can by itself fail a check.", "The slab was started in the crystal's magnetic order, and no other was tried, but the spins of some Co atoms near a face turned over.", "Another cut of this face gives 2.54 J/m²."]}, "run_times": {"this_property": ["The learned potential PET-OMat, first guess at the structure, which DFT may not use (12 atoms): 7 s on 4 vCPUs (Intel Xeon).", "The learned potential PET-OMat, screening and relaxations of candidate slabs, 3 runs (at most 96 atoms): from 38 s (1 face) to 2.8 min (14 faces) on 16 vCPUs (AMD EPYC), summing to 4.3 min.", "r²SCAN relaxation in a fixed cell, 4 runs (spin-polarised, cell with vacuum): from 1.8 min (24 atoms, 60 k-points, 6 steps) to 6.1 min (48 atoms, 30 k-points, 7 steps) on 16 vCPUs (AMD EPYC), summing to 13 min.", "r²SCAN single point, 9 runs (spin-polarised): from 53 s (12 atoms, 1,260 k-points) to 5.0 min (48 atoms, 56 k-points, cell with vacuum) on 16 vCPUs (AMD EPYC), summing to 19 min.", "r²SCAN relaxation in a fixed cell (24 atoms, 60 k-points, spin-polarised, cell with vacuum, 10 steps): 20 min on 32 vCPUs (AMD EPYC).", "Together these used 20 vCPU-hours.", "These runs were for 5 cuts of its faces together."]}}